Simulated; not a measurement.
{"formula": "Ca(N3)2", "space_group": "Fddd", "property": "barrier to an ion's migration", "of": {"ion": "Ca", "charge": 2, "mechanism": "vacancy", "path": "the easiest"}, "method": {"name": "r²SCAN in a supercell, on paths from nudged elastic bands in the learned potential PET-MAD", "program": "The DFT code, with UPET 0.3.1 and ASE 3.30 for the paths", "known_error": "For doubly charged ions in crystals without moments we have compared only four barriers with measurements, which plain r²SCAN missed by 0.1 to 0.3 eV, three of them too low."}, "notes": ["The barrier is the least energy, above the lowest form of one isolated vacancy, at which the hops that were found join into an endless path. The energy to make the vacancy, its binding to other defects, and zero-point motion are left out.", "The supercell has 56 atoms and repeats every 9.9 Å, with the crystal's lattice held. The vacancy is made by removing Ca²⁺, against a uniform background charge, so no polaron goes with it.", "The potential's own figures and the size corrections come from structures that the learned potential PET-MAD relaxed and DFT didn't. The potential was trained on r²SCAN, and has no notion of charge.", "Each energy has its own size correction, for the strain between the defect and its periodic copies, which the potential finds in a cell of 224 atoms. By a sum over point charges, the charge's interaction with its copies makes the barrier too high by about 1.4 eV divided by the static permittivity, which wasn't calculated.", "The search follows a limited number of forms and hops, and can miss a lower path.", "Fixed settings of the search for hops, unless a run says otherwise: BFGS relaxes the defect's forms to 0.015 eV/Å or for 150 steps, whichever comes first. Each hop is first relaxed halfway along, in up to 5 of the roomiest ways past the atoms in between. Only hops that may bear on a barrier, and a few more, get a band, by one of those ways. Another way gets one only if its middle lies below that band's top, so a lower way can be missed. A band starts with 5 to 9 images between its ends, and has springs of 1 eV/Å² and the improved tangent. FIRE moves it to 0.3 eV/Å or for 25 steps, and then, with its top image climbing and looser limits for the others, to 0.04 eV/Å or for 80 steps. A band that passes a resting place is split there. A top image that hasn't settled is then moved on its own, by BFGS. A hop is given up if its ends relax to other places, if over 0.12 eV/Å is left on its top image, or if an atom jumps over 2.2 Å between images. In a larger cell BFGS relaxes each form and saddle to 0.01 eV/Å or for 110 steps, with a saddle kept from moving along its unstable mode, or along its band if none is found. It counts as lost there if its fastest atom's distance to one of its 4 nearest neighbours changes by over 0.3 Å. Any band still running 120 minutes into the search is stopped, and so is any relaxation at 180 minutes.", "Fixed settings of the denser bands in PET-MAD: up to 12 hops that still have no saddle, and may decide the easiest path or the barrier that was asked for, get such bands from two starts, and keep the lower. Those have 7 to 35 images between their ends, whatever number the run has set, and springs of 5 eV/Å². FIRE moves them whole for up to 250 steps, and only then do their top images climb, by BFGS. They are given up 220 minutes into the search, and in this potential the search's other two limits on time are 180 minutes longer than usual.", "Fixed settings of DFT's correction of a hop: it takes up to 10 quasi-Newton steps, which start from the potential's force constants and move no atom over 0.2 Å. They end once the next is predicted to change the energy by under 0.02 eV, or 0.06 after the last that is allowed, and that change is added. A saddle whose first forces reach 0.15 eV/Å (rms) is also tested by a step off it, if any step is left.", "The remaining notes are on the crystal's structure and ground state.", "r²SCAN makes azides too stable beside N₂. So an azide can seem stable though the real one would release energy by giving off N₂.", "The gap in r²SCAN is typically 20 to 30% too narrow, by our tests."], "caution": "The crystal's structure or ground state is in some doubt; see the notes after the results.", "structure": {"origin_choice": 2, "cell": {"a": 5.909, "b": 11.049, "c": 11.28}, "sites": [["Ca", "8a", 0.125, 0.125, 0.125], ["N", "16g", 0.125, 0.125, 0.4994], ["N", "32h", 0.0261, 0.3065, 0.9986]], "relaxed_in": "r²SCAN", "starting_structure": "a calculated one from the Materials Project"}, "values": {"barrier_eV": 1.95, "path_crosses_the_crystal": "in all three directions", "hops_calculated_in_DFT": [{"between": "two Ca sites", "length_Å": 4.21, "direction": "along ⟨111⟩", "saddle_above_the_lowest_form_eV": 1.95}], "neighbours_of_the_moving_ion": {"at_the_limiting_saddle": "3 N at 2.24 to 2.35 Å", "nearest_other_atom_there": "N at 2.86 Å", "nearest_N_there_had_they_not_moved": "1.44 to 2.19 Å", "nearest_N_when_it_is_on_its_lattice_site": "8 at 2.53 to 2.60 Å"}, "size_correction_in_the_barrier_eV": -0.29, "by_the_learned_potential_alone": {"barrier_eV": 1.85, "energies_along_the_limiting_hop_without_size_correction_eV": [0.0, 0.21, 0.9, 1.54, 1.67, 1.9, 2.14, 1.71, 0.85, 0.18, 0.01], "limiting_hop_bows_by_Å": 0.9}}, "ground_state": {"method": "r²SCAN", "program": "dft", "energy_above_hull_meV_per_atom": 86, "magnetic_order": "none"}, "notes_on_the_results": {"notes": ["On the potential's vacancy and saddle, r²SCAN found forces of 0.16 eV/Å (rms). Relaxing them in r²SCAN moved atoms by up to 0.13 Å. That took 1 step for the vacancy and 1 step for the saddle.", "Of 3 candidate hops, the potential has a finished band for 1. Those with no finished band include one of 5.93 Å, whose roughly relaxed middle lies at 3.66 eV.", "In the supercell the potential has 2.14 eV for the saddle that limits its own easiest path, and on the same structures, with no atom moved, a second potential, PET-OMat, has 2.12 eV.", "The remaining notes are on the crystal's structure and ground state.", "Learned potentials relaxed some other structures of this formula and put them higher, and DFT didn't calculate them, so one may still be lower."]}, "run_times": {"this_property": ["The learned potential PET-MAD, relaxations and nudged elastic bands for a vacancy's hops, then single points of the smaller cell in PET-OMat (55 atoms, at least 1 path, minima and saddles relaxed again with 223 atoms): 17 min on 16 vCPUs (AMD EPYC).", "The learned potential PET-MAD, finite-difference Hessian to precondition DFT's steps, 2 runs (55 atoms): 34 to 52 s each on 4 vCPUs.", "r²SCAN single point, 5 runs (55 atoms, 1 k-point, charged cell): 12 to 17 s each on 4 vCPUs (AMD EPYC), summing to 68 s.", "Together these used 4.7 vCPU-hours."]}}